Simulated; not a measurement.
{"formula": "La3AgGa2", "space_group": "P4/mmm", "property": "orbital make-up of the electronic states", "method": {"name": "r²SCAN, with Löwdin's projections of the states", "program": "our DFT code", "known_error": "In our tests on 61 crystals, our DFT code and VASP agreed within 0.05 eV on a centre and 1 point on a share nine times in ten, but another choice of orbitals often changes a share by 10 to 60% of itself, and typically moves a centre by 0.1 eV, or by 0.3 for an early metal's d and 0.7 for a metal's p."}, "notes": ["Our DFT code projects the states on free atoms' orbitals, made orthogonal by Löwdin's method, and our own script averages over energy, so counts and shares are approximate.", "A shell's centre is the mean energy of the middle 80% of its filled states, over all its element's atoms, and its marks are the means around their 10% and 90% points. Its count includes its share of the bonds, so a formally empty shell has one too.", "Energies are from the Fermi level, and states are counted down to −12 eV, or −17 for La 5d, Ga 4s and Ga 4p. A shell may have gaps between its marks, so its centre is a mean and needn't be a level. Weight in a distant band can pull a mark far out, and the centre too.", "Densities of states are of both spins, and are converged to about 5%, except beside narrow peaks and in dips. Those at the Fermi level are averaged over about 0.1 eV, so beside a steep edge they take in its tail.", "The rest of the states lies in shells that aren't named, such as most elements' outer s, or in no orbital, as between the atoms. Most metals' empty p shells aren't projected on, so their neighbours' counts and shares take in part of that weight.", "The d shell of La is wide enough to take in part of the neighbours' states, so its weight in the filled states and at the Fermi level can be too high.", "The f shell of La is empty in the free atom, so its count is mixed in from other states, and its weight in the filled states and at the Fermi level depends much on the projection."], "values": {"filled_shells": {"La 5d": {"electrons_per_atom": 2.2, "centre_eV": -1.74, "lower_mark_eV": -5.6, "upper_mark_eV": -0.2}, "La 4f": {"electrons_per_atom": 0.2, "centre_eV": -1.08, "lower_mark_eV": -4.3, "upper_mark_eV": -0.1}, "Ag 4d": {"electrons_per_atom": 9.8, "centre_eV": -4.92, "lower_mark_eV": -5.2, "upper_mark_eV": -4.7}, "Ga 4s": {"electrons_per_atom": 1.2, "centre_eV": -5.81, "lower_mark_eV": -6.5, "upper_mark_eV": -4.1}, "Ga 4p": {"electrons_per_atom": 1.9, "centre_eV": -1.33, "lower_mark_eV": -3.2, "upper_mark_eV": -0.2}}, "states_at_the_fermi_level_per_eV_per_atom": 0.77, "mean_states_per_eV_per_atom_in_ranges_from_the_fermi_level": {"−1.5 to 0 eV": 0.76, "−0.3 to 0 eV": 1.07, "0 to 0.3 eV": 0.53, "0 to 1.5 eV": 1.07}, "shares_at_the_fermi_level_percent": {"La 5d": 61, "Ga 4p": 21, "La 4f": 6, "Ga 4s": 2, "Ag 4d": 1, "the rest": 8}, "states_at_the_fermi_level_per_eV_per_atom_of_its_element": {"La 5d": 0.94, "La 4f": 0.099, "Ag 4d": 0.061, "Ga 4s": 0.038, "Ga 4p": 0.48}}, "structure": {"cell": {"a": 3.703, "c": 11.86}, "sites": [["La", "1a", 0, 0, 0], ["La", "2g", 0, 0, 0.3262], ["Ag", "1d", 0.5, 0.5, 0.5], ["Ga", "2h", 0.5, 0.5, 0.1705]], "relaxed_in": "r²SCAN", "starting_structure": "a calculated one from the Alexandria database"}, "ground_state": {"method": "r²SCAN", "program": "our DFT code", "energy_above_hull_meV_per_atom": 45, "magnetic_order": "none"}, "notes_on_the_results": {"notes": ["Within 1.5 eV of the Fermi level the density of states, per eV and atom and averaged over about 0.1 eV, is highest (1.74) at +1.35 eV. Within 1.5 eV of the Fermi level it is lowest (0.52) at −1.10 eV."]}, "run_times": {"this_property": ["Our DFT code, r²SCAN single point with density of states (6 atoms, 300 k-points, 1,944-point k-mesh for the density of states): 36 s on 4 vCPUs (AMD EPYC)."]}}